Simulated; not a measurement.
{"formula": "ZrTa2Al4", "space_group": "I4/mmm", "property": "relaxed structure and formation energy", "method": {"name": "r²SCAN", "program": "dft", "known_error": "On alloys and other crystals with few anions or none in our tests, it missed measured formation enthalpies by 0.05 eV per atom and volumes by 1.5% on average. Its competing phases and elements may have used any of our builds. Put on one zero, their energies agreed within 0.13 meV per atom in nine of ten, but about one magnetic run in fifty ended in another state."}, "notes": ["A learned potential took the relaxation's first steps, and DFT finished it. No distortion of lower symmetry was looked for, except any that an order of spins or orbitals brings, so the crystal may be unstable against one.", "The values with spin–orbit coupling rest on a further run, with no atom moved. All the others leave it out.", "The hull is built from a list of measured and predicted phases of these elements, in the same method. Most of those were relaxed by a learned potential and then loosely by DFT, which in a few left the potential's cell as it was.", "In our tests the cohesive energies of 22 transition metals missed by 0.4 eV per atom on average, and a compound carries its elements' errors in proportion.", "The states at the Fermi level are averaged over about 0.1 eV.", "The formation energy is relative to ω-Zr (lower in r²SCAN than its usual form), bcc Ta and fcc Al.", "Our list of phases has no other structure of this formula, so none was compared."], "structure": {"cell": {"a": 6.721, "c": 5.399}, "sites": [["Zr", "2a", 0, 0, 0], ["Ta", "4d", 0, 0.5, 0.25], ["Al", "8h", 0.3047, 0.3047, 0]], "relaxed_in": "r²SCAN", "before_relaxation": {"source": "a calculated one from the Alexandria database", "space_group": "I4/mmm", "cell": {"a": 6.74, "c": 5.44}, "sites": [["Zr", "2a", 0, 0, 0], ["Ta", "4d", 0, 0.5, 0.25], ["Al", "8h", 0.3044, 0.3044, 0]]}}, "values": {"formation_energy_eV_per_atom": -0.42, "energy_above_hull_meV_per_atom": 28, "cohesive_energy_eV_per_atom": 5.56, "band_gap_eV": 0.0, "states_at_fermi_level_per_eV_per_atom": 0.23, "unenhanced_sommerfeld_coefficient_mJ_per_K2_per_mol_of_atoms": 0.54, "density_g_per_cm3": 7.64, "volume_Å3_per_atom": 17.42, "magnetic_order": "none", "formation_energy_with_spin_orbit_eV_per_atom": -0.423, "band_gap_with_spin_orbit_eV": 0.0, "states_at_fermi_level_with_spin_orbit_per_eV_per_atom": 0.21, "dimensions_of_bonding": 3, "is_polar": false, "nearest_neighbours_Å": {"Al–Al": 2.63, "Ta–Ta": 2.7, "Zr–Al": 2.9}, "neighbours": {"Zr": "12 Al (4 at 2.90 and 8 at 3.28 Å) and 8 Ta at 3.62 Å", "Ta": "2 Ta at 2.70 Å, 8 Al at 2.78 Å and 4 Zr at 3.62 Å", "Al": "4 Al (2 at 2.63 and 2 at 2.89 Å), 4 Ta at 2.78 Å and 3 Zr (1 at 2.90 and 2 at 3.28 Å)"}, "lowest_mixture_of_other_formulas": [{"formula": "ZrAl2", "space_group": "P6_3/mmc", "share_of_atoms": 0.429, "formation_energy_eV_per_atom": -0.607, "structure_is_from": "the Materials Project"}, {"formula": "Ta2Al", "space_group": "P4_2/mnm", "share_of_atoms": 0.343, "formation_energy_eV_per_atom": -0.302, "structure_is_from": "the Materials Project"}, {"formula": "TaAl3", "space_group": "I4/mmm", "share_of_atoms": 0.229, "formation_energy_eV_per_atom": -0.369, "structure_is_from": "the Materials Project"}], "energy_above_that_mixture_meV_per_atom": 28}, "notes_on_the_results": {"notes": ["The relaxed crystal is itself among the listed phases, one from Alexandria.", "No lower state came from starting with parallel or opposed spins.", "It has no gap, as the valence and conduction bands overlap, by at least 0.56 eV.", "With spin–orbit coupling it has no gap, as the valence and conduction bands overlap by at least 0.50 eV. Without it there is none, as they overlap by at least 0.56 eV. The two overlaps come from different k-points, so a change in them needn't all be the coupling's."]}, "run_times": {"relaxation_and_ground_state": ["The learned potential PET-MAD, first guess at the structure, which DFT may not use (7 atoms): 13 s on 4 vCPUs (AMD EPYC).", "r²SCAN single point, 8 runs: from 3 s (7 atoms, 256 k-points, light settings) to 29 s (14 atoms, 128 k-points, spin-polarised, light settings) on 4 vCPUs, summing to 85 s.", "r²SCAN single point (14 atoms, 128 k-points, spin-polarised, light settings): 5 s on 16 vCPUs (Intel Xeon 6975P-C).", "r²SCAN relaxation (7 atoms, 7×7×7 k-mesh, 5 steps): 6 s on 4 vCPUs (Intel Xeon 6975P-C).", "r²SCAN single point with band energies, 4 runs (7 atoms, 320 k-points): from 4 s (bands at 17 k-points) to 38 s (bands at 571 k-points) on 4 vCPUs, summing to 68 s.", "r²SCAN single point with density of states (7 atoms, 6×6×6 k-mesh, 12×12×12 k-mesh for the density of states): 9 s on 4 vCPUs (Intel Xeon 6975P-C).", "r²SCAN+SOC single point with density of states (7 atoms, 6×6×6 k-mesh, 12×12×12 k-mesh for the density of states): 22 s on 4 vCPUs (Intel Xeon 6975P-C).", "r²SCAN+SOC single point with band energies (7 atoms, 6×6×6 k-mesh, bands at 10 k-points): 14 s on 4 vCPUs (AMD EPYC).", "Together these used 16 vCPU-minutes."]}}